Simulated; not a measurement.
{"what": "Modifying a surface, as before an etch: N replaced by 3 F, on bare β-Si₃N₄(10-10)", "coverage": "1 exchange in the cell, which is 0.8 per nm², or 1/6 for each (1×1) cell of the unreconstructed face", "series": "The coverage changes, through 1, 2, 3, 4, 6 and 8 in the cell.", "method": "Plane-wave PAW DFT in our DFT code, with a smooth cutoff centred on 570 eV, a Γ-centred 2×2 mesh, a dipole correction, and Gaussian smearing of 0.02 eV, extrapolated to zero. Slabs and gases were relaxed in r²SCAN+rVV10. RPBE, rev-vdW-DF2 and HSE06 are single points on the r²SCAN+rVV10 structures and lattice, and of those only rev-vdW-DF2 has dispersion. The cell keeps the untreated lattice, so a modified layer can be strained. Energies have no zero-point, thermal or spin–orbit terms, and none is a barrier. Each slab's energy had a search for lower electronic states, spin-polarised ones included (a lighter one in HSE06). Each gas is the lowest of a few shapes, in each functional's own lowest spin, which needn't be the measured ground state.", "starting_surface": "H₁₂N₄₈Si₃₆, over 132.4 Å². The slab was cut from the bulk crystal, with six planes of Si. Its lowest layers are held at the bulk's places, and their cut bonds are capped with H. Its top was annealed with the learned potential PET-MAD-S 1.6, and r²SCAN+rVV10 then chose among several forms. This is the cleaved face, on which half of the threefold Si atoms have sunk towards a fourth N. It has states in the gap.", "search": "Basin hopping with short anneals, on the learned potentials PET-MAD-XS and PET-MAD-S (1.6), which have no spin, tried 4,816 structures, with the added atoms on the surface, in its bonds and beneath it. The lowest structures with other added elements were also tried here, first on a learned potential. The surface's own atoms could move, but none was added or lost beyond the exchange, which fixes only the net composition. A structure didn't count if a molecule had come off, if two like added atoms had bonded, if one lay among the held atoms, or if it stood over 6 Å above the starting top. DFT calculated 16 of them and relaxed 8, with PET-MAD-S choosing the optimiser's steps. The lowest in this cell needn't be the real surface's form, nor one that it can reach.", "known_errors": "This surface's values haven't been checked against measurements. On elemental metals, r²SCAN+rVV10 overbound 14 measured adatoms by a mean 12% of their bonds (0.41 eV), and RPBE erred by 5%. Against nine measured enthalpies of reactions among main-group gases, the bare electronic energies were off by a mean 2% (0.16 eV) in r²SCAN+rVV10, 8% in RPBE, 5% in rev-vdW-DF2 and 2% in HSE06. Against four of tungsten's fluorides, which also lack spin–orbit coupling, r²SCAN+rVV10 overbound by a mean 7% (0.9 eV). Removal energies haven't been checked against measurements, and aren't etch rates. They can jump by several eV between coverages, with how well the hole heals. Of about 1,600 whose remaining atoms another calculation also reached, a fifth were over 10% lower with the rest in its lowest known form. RPBE's removal energies can be far below the others'. In one test each on Si, TiN and HfO₂, relaxing the slabs in RPBE at its own volume raised them by 1, 5 and 19% (up to 0.65 eV), which closed under a fifth of that difference. A second search, twice as hard and from another seed, ended over 0.05 eV a cell above or below the first in 3 of 78 plain overlayers, and in 33 of 76 rebuilt layers. Those 33 differed by a median 3% of the mean reaction energy (0.04 eV), and four by over 10%. On the same structures and one k-point, VASP differed from our DFT code by a mean 0.7% in both 173 reaction energies (0.01 eV) and 100 removal energies (0.03 eV). Lower structures can still have been missed. A rebuilt layer's shift of levels depends on the structure that its search ended in, which all the methods share. In 76 such layers a second search moved it by a mean 22% (0.24 eV) in r²SCAN+rVV10, and by up to 2 eV, with a change of sign. It moved 78 plain overlayers' shifts by a mean 4%, and seven of those by 0.05 to 0.5 eV.", "lowest_structure_in_r²SCAN+rVV10": "Back bonds broken in the cell, besides those of the atoms that were exchanged: 2. Added atoms that lie beneath a neighbour: 0. New bonds among the surface's own atoms: 1 N–N.", "reaction_energies_eV (negative is downhill)": [{"reaction": "N(surface) + 3 HF(g) → 3 F(surface) + NH₃(g)", "mean_from_the_starting_surface": {"r²SCAN+rVV10": -8.84, "RPBE": -8.57, "rev-vdW-DF2": -8.56, "HSE06": -8.73}, "methods_on_its_sign": "they agree"}, {"reaction": "N(surface) + 3/2 F₂(g) → 3 F(surface) + 1/2 N₂(g)", "mean_from_the_starting_surface": {"r²SCAN+rVV10": -16.28, "RPBE": -15.87, "rev-vdW-DF2": -15.86, "HSE06": -16.35}, "methods_on_its_sign": "they agree"}], "the_modified_layer": {"about": "All in r²SCAN+rVV10, as means over each group. For the surface's own atoms, two numbers are the values before and after the modification. Bonds are judged by distance. A back bond joins two of the starting surface's atoms, other than H and terminal groups, and counts as broken once it's 25% longer or another atom has gone into it. ICOHP (more negative for a stronger covalent bond, and not a bond energy) and the bond order ICOBI come from our DFT code's own, still provisional projection, and compare only between bonds of the same elements. Bader's charges are left out where their basins are in doubt. Löwdin's depend on the projection, and show only trends.", "added_atoms": [{"atoms": "3 F, bonded to 1 Si", "height_over_those_Å": 1.58, "Bader_charge_e": -0.87, "Löwdin_charge_e": -0.47, "F–Si": {"length_Å": 1.579, "ICOHP_eV": -8.89, "ICOBI": 0.67}}], "lowest_and_highest_added_atom_over_the_starting_top_Å": [1.95, 1.99], "mean_distance_to_the_nearest_like_added_atom_Å": {"F": 5.76}, "the_surface's_atoms": [{"atoms": "3 Si, bonded to 1 F of the added atoms", "rise_Å": 0.47, "Bader_charge_e": [3.12, 3.26], "change_of_Löwdin_charge_e": 0.14, "back_bonds_an_atom": {"before": 3.0, "kept": 3.0}, "kept_back_bonds": {"to": "N", "length_Å": [1.644, 1.729], "ICOHP_eV": [-9.75, -8.23], "ICOBI": [1.032, 0.796]}}], "broken_back_bonds_in_the_cell": 2}, "levels_eV": {"about": "The edges are the highest filled and lowest empty levels on the mesh, from the vacuum over the top face. The whole slab's are often states of its untreated back, so the upper half's take only levels with a third or more of their weight above about the starting slab's middle, and can jump by 1 eV or more as a level crosses that share. They are a thin slab's, which may be surface states, and aren't the bulk's ionisation energy or electron affinity.", "edges": {"r²SCAN+rVV10": {"before": {"whole_slab": [-5.14, -3.24], "upper_half": [-5.14, -3.24]}, "after": {"whole_slab": [-6.64, -3.24], "upper_half": [-6.64, -3.24]}}, "HSE06": {"before": {"whole_slab": [-5.7, -2.94], "upper_half": [-5.7, -2.94]}, "after": {"whole_slab": [-7.21, -2.87], "upper_half": [-7.21, -2.87]}}}, "rise_of_the_vacuum_level_over_the_held_atoms'_potential": {"r²SCAN+rVV10": 0.17, "RPBE": 0.19, "rev-vdW-DF2": 0.17, "HSE06": 0.19}}, "other_structures": {"others_that_r²SCAN+rVV10_relaxed_to_within_0.01_to_0.2_eV_a_cell": 2}, "structure": {"about": "Relaxed in r²SCAN+rVV10, in Cartesian Å, and without its 36 deepest atoms.", "cell": [[11.558, 0.0, 0.0], [-1.572, 11.451, 0.0], [0.0, 0.0, 26.0]], "added": ["F 1.20 9.10 10.37", "F 5.61 5.37 10.36", "F 10.02 1.45 10.33"], "others": ["Si 1.23 9.15 8.79", "Si 5.71 5.38 8.79", "Si 9.99 1.52 8.76", "N 6.89 9.02 8.40", "N -0.36 5.31 8.37", "N 2.13 3.13 8.35", "N 7.39 5.23 8.35", "N 0.72 10.75 8.31", "N 2.89 8.85 8.31", "N 4.67 1.04 8.24", "N 5.87 0.00 8.23", "N 9.55 3.08 8.23", "Si 3.48 7.28 8.23", "N 5.08 6.90 8.23", "Si -0.92 11.06 8.22", "N 0.05 1.15 8.20", "N 8.90 0.34 8.17", "N 0.16 7.98 8.16", "N 4.68 4.16 8.15", "N 9.55 9.81 8.15", "N 2.40 6.04 8.14", "N 6.94 2.48 7.91", "Si 8.06 3.74 7.85", "Si 7.84 10.17 7.72", "Si 2.97 4.38 7.72", "Si 0.70 6.36 7.71", "Si 10.04 8.15 7.68", "Si 5.23 2.61 7.65", "Si 7.32 0.80 7.64", "Si 10.57 4.21 7.37", "Si 8.36 6.37 7.37", "Si 6.08 8.07 7.35", "Si 1.13 2.32 7.34", "Si 3.82 10.01 7.31", "Si 3.31 0.37 7.31", "N 9.13 4.95 6.46", "N 4.88 8.96 6.40", "N 2.13 1.23 6.38", "N 7.14 7.09 6.35", "N 0.00 3.21 6.34", "N 2.64 10.74 6.32", "N 7.88 10.16 5.95", "N 2.91 4.44 5.95", "N 0.69 6.33 5.94", "N 10.05 8.22 5.93", "N 5.05 2.50 5.93", "N 7.26 0.60 5.92", "Si 6.14 1.52 5.00", "Si 6.75 11.06 5.00", "Si 3.95 3.42 5.00", "Si 8.94 9.15 5.00", "Si -0.43 7.24 5.00", "Si 1.76 5.33 5.00", "Si 2.61 10.73 4.63", "Si 4.80 8.82 4.63", "Si 2.00 1.19 4.63", "Si 6.99 6.91 4.63", "Si 9.18 5.00 4.63", "Si -0.19 3.10 4.63"]}, "run_times": ["r²SCAN+rVV10 relaxation of the starting surface in our DFT code, with other functionals' single points (96 atoms): 328 s on 16 vCPUs (AMD EPYC).", "r²SCAN+rVV10 relaxations of a gas in our DFT code, with other functionals' single points, 4 runs (2 to 4 atoms): 56 to 1,851 s each on 8 vCPUs (AMD EPYC).", "relaxations with the treatment undone, on the learned potential PET-MAD-S (1.6): 193 s on 16 vCPUs (Intel Xeon).", "HSE06 single points in our DFT code, from r²SCAN+rVV10's states, 2 runs (96 to 98 atoms): 308 to 635 s each on 32 vCPUs (AMD EPYC, Intel Xeon).", "basin hopping on the learned potentials PET-MAD-XS and PET-MAD-S (1.6), 2 runs (98 atoms): 1,012 to 1,229 s each on 16 vCPUs (AMD EPYC).", "r²SCAN+rVV10 relaxations of a coverage's candidates in our DFT code, with other functionals' single points (98 atoms): 1,344 s on 16 vCPUs (Intel Xeon).", "relaxations with a learned potential, and not DFT, 2 runs (98 atoms): 1 to 2 s each on one shared H100.", "a look for atoms to remove, on the learned potential PET-MAD-S (1.6): 1 s on 16 vCPUs (AMD EPYC)."]}